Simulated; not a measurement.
{"formula": "SrCaAgAu", "space_group": "Amm2", "property": "Mössbauer parameters", "of": {"nucleus": "197Au"}, "method": {"name": "r²SCAN", "program": "dft", "known_error": "Those of linear gold(I) were 11 to 38% too small, and those of square-planar gold(III) up to 1.9 mm/s off, most of all where the measured one is near zero."}, "notes": ["Spin–orbit coupling is left out, which can move the gradients at and beside Au. In our tests it moved some heavy elements' by next to nothing, and Bi's in Bi₂Se₃ by over half.", "The line was fitted to shifts from −1.47 to +2.45 mm/s, so one outside that range may be further off."], "values": {"sites": {"Au": {"isomer_shift_mm_per_s": null, "quadrupole_splitting_mm_per_s": -1.45, "Vzz_1e21_V_per_m2": -13.6, "asymmetry": 0.19, "Vzz_axis": "along a"}}}, "structure": {"cell": {"a": 4.657, "b": 4.228, "c": 11.457}, "sites": [["Sr", "2a", 0, 0, 0], ["Ca", "2b", 0.5, 0, 0.2801], ["Ag", "2b", 0.5, 0, 0.5732], ["Au", "2a", 0, 0, 0.72]], "relaxed_in": "r²SCAN", "starting_structure": "a calculated one from the Alexandria database"}, "ground_state": {"method": "r²SCAN", "program": "dft", "energy_above_hull_meV_per_atom": 23, "magnetic_order": "none"}, "notes_on_the_results": {"notes": ["The parameters are for atoms at rest. Velocities are for the γ ray of 77.3 keV. The splitting has the sign of eQVzz, for the ground level's tabulated quadrupole moment Q of +547 mb (Stone, IAEA, INDC(NDS)-0833, 2021).", "At Au the isomer shift comes out as +6.33 mm/s.", "By Löwdin's projections in the DFT code, Au's d orbitals hold 9.72 electrons, and dxy + dx²−y² − (dxz + dyz)/2 − dz² is 0.00, with z along the axis of Vzz. These counts move charge from anions to cations, so they compare only between sites with like neighbours, and to about 0.03 electron. A positive imbalance makes Vzz more positive, but uneven p orbitals, which aren't counted, often outweigh it.", "The isomer shift is against a source in Pt, from the density at the nucleus by a straight line that is fitted to the measured shifts of 12 sites. It misses those by nearly a fifth of their range, so the shift isn't given as a value."]}, "run_times": {"this_property": ["r²SCAN single point with electric field gradients (4 atoms, 9,000 k-points): 1.9 min on 4 vCPUs (Intel Xeon).", "r²SCAN single point with electric field gradients on a coarser k-mesh as a check (4 atoms, 3,600 k-points): 66 s on 4 vCPUs (Intel Xeon).", "r²SCAN single point (4 atoms, 1,920 k-points): 61 s on 4 vCPUs (AMD EPYC).", "Together these used 16 vCPU-minutes."]}}